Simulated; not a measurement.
{"formula": "InAlP2", "space_group": "P-4m2", "property": "a dopant's or impurity's charge states, levels and formation energy", "of": {"defect": "Sb on P's site"}, "series": ["Guests on P's site in InAlP2 (P-4m2)", "Sb on P's site in different crystals"], "results": {"r²SCAN": {"method": {"name": "r²SCAN supercell at one k-point, searched from several starting structures in PBEsol, corrected for its size, and set against HSE06's band edges", "program": "VASP 6.6.1 for the supercells and the alignment of the band edges, and our DFT code for the host's permittivities, gap in HSE06 and competing phases, with our own scripts for the search, the relaxations and the size correction", "known_error": "As it's run here, against 16 measured levels of s and p elements on a site (12 in Si or Ge), this method was 0.09 eV off on average, or 7% of the gap (34% at worst), where guessing mid-gap is 31% off. That passed our mark. It gave no value for 2 more. The tests of the method as it's run here weren't blind: the calculation, and our rules for which values count, were refined after results on those cases had been seen, though nothing was fitted to them. Formation energies were checked only for 8 interstitial 3d metals in Si, and were 0.43 eV (16%) from measured ones on average, and mostly too low.", "formation_energies": "They are VASP's, all shifted by under 0.01 eV, which is our DFT code's difference from it on single points at a charge of 0, each with its own elements. That is because VASP's PAW files here are lighter."}, "values": {"host_band_gap_in_HSE06_eV": 2.27, "stable_charges": [1, 0], "transition_levels": [{"charges": "+1/0", "above_valence_band_eV": 0.12, "below_conduction_band_eV": 2.15}], "formation_energy_with_fermi_level_at_valence_band_top_eV": {"+1": 0.69, "0": 0.81}, "formation_energy_with_fermi_level_in_mid_gap_eV": 0.81, "growth_for_these_energies": {"favours_the_defect": "most", "chemical_potentials_from_elements_at_0_K_eV": {"Sb": 0.0, "P": -0.26}, "in_equilibrium_with": ["the phases into which the crystal would decompose, in its place", "solid InSb from the Materials Project", "solid InP from the Materials Project"]}, "unpaired_electrons": {"+1": 1, "0": 0}}, "bader_charges": {"method": "Bader's partition of r²SCAN's density in our DFT code, on VASP's structures and spins, in units of e. They are usually much smaller than formal charges.", "by_the_cell's_charge": {"+1": {"guest": -1.04, "atom_that_it_replaces": -1.59, "nearest_neighbours": [{"element": "In", "count": 2, "mean_charge": 0.85, "in_the_perfect_crystal": 0.97}, {"element": "Al", "count": 2, "mean_charge": 2.16, "in_the_perfect_crystal": 2.2}]}, "0": {"guest": -1.23, "atom_that_it_replaces": -1.59, "nearest_neighbours": [{"element": "In", "count": 2, "mean_charge": 0.85, "in_the_perfect_crystal": 0.97}, {"element": "Al", "count": 2, "mean_charge": 2.15, "in_the_perfect_crystal": 2.2}]}}}, "second_code": {"method": "Our DFT code repeated the stable states in r²SCAN as single points on VASP's structures and spins, with its own PAW files and its own energies of the elements. It then searched each for a lower electronic state, with the spin free and the atoms held. The structures, the band edges, any change in a larger supercell and any hydrogen-like estimate are taken from the first calculation, so those aren't checked.", "levels_above_valence_band": {"(+1/0)": {"VASP_eV": 0.12, "dft_eV": 0.12, "difference_as_percent_of_the_gap": -0.2}}, "formation_energy_from_the_elements_in_mid_gap": {"VASP_eV": 1.07, "dft_eV": 1.07, "difference_as_percent": -0.1}, "search_by_charge": {"+1": "It found no state more than 0.05 eV lower.", "0": "It found no state more than 0.05 eV lower."}}}, "HSE06": {"method": {"name": "HSE06 supercell at one k-point, with the atoms relaxed from where r²SCAN left them after a search in PBEsol, and corrected for its size", "program": "Our DFT code, after the semilocal runs in VASP 6.6.1, with our own scripts for the search, the relaxations and the size correction", "known_error": "As it's run here, against 18 measured levels of s and p elements on a site (13 in Si or Ge), this method was 0.08 eV off on average, or 9% of the gap (36% at worst), and mostly too high, where guessing mid-gap is 32% off. That passed our mark. The tests of the method as it's run here weren't blind: the calculation, and our rules for which values count, were refined after results on those cases had been seen, though nothing was fitted to them."}, "values": {"host_band_gap_eV": 2.27, "stable_charges": [1, 0], "transition_levels": [{"charges": "+1/0", "above_valence_band_eV": 0.01, "below_conduction_band_eV": 2.26}]}}, "DD-RSH-CAM": {"method": {"name": "DD-RSH-CAM supercell at one k-point, with the atoms relaxed from where r²SCAN left them after a search in PBEsol, and corrected for its size", "program": "Our DFT code, after the semilocal runs in VASP 6.6.1, with our own scripts for the search, the relaxations and the size correction", "known_error": "As it's run here, against 16 measured levels of s and p elements on a site (13 in Si or Ge), this method was 0.10 eV off on average, or 10% of the gap (42% at worst), and mostly too high, where guessing mid-gap is 31% off. That passed our mark. It gave no value for 2 more. The tests of the method as it's run here weren't blind: the calculation, and our rules for which values count, were refined after results on those cases had been seen, though nothing was fitted to them."}, "values": {"host_band_gap_eV": 2.38, "stable_charges": [1, 0], "transition_levels": [{"charges": "+1/0", "above_valence_band_eV": 0.12, "below_conduction_band_eV": 2.26}]}}}, "agreement": "The functionals r²SCAN, HSE06 and DD-RSH-CAM agree that this defect can turn positive (a donor level), and that it is stable at a charge of +1 and 0. A level counts here however deep it is, and needn't dope the crystal. The one level that can be compared is (+1/0): r²SCAN, HSE06 and DD-RSH-CAM put it 5%, 0% and 5% of the way up their gaps, and differ by 5% of the gap. These results aren't independent: the hybrids start from r²SCAN's structures and spins, or from each other's, and try no other charge, and r²SCAN takes HSE06's band edges.", "formation_energy_from_the_elements_in_mid_gap": {"about": "The guest comes from its element at 0 K, and any atom that it replaces returns to its own, so no compound limits their chemical potentials. The Fermi level is in the middle of HSE06's gap, and each method has its own lowest charge there. The elements have r²SCAN's structures and magnetic orders in each method, but for weak moments and moves worth under 0.05 eV, and any change that r²SCAN found in a larger supercell is added in each. Unless it's noted otherwise, the r²SCAN and rev-vdW-DF2 values are VASP's, shifted by our DFT code's difference from it on single points in r²SCAN. The HSE06 value comes from the same code and supercells as its levels, with no dispersion forces. The rev-vdW-DF2 value comes from single points in VASP on r²SCAN's structures and spins, at each charge within 0.5 eV of the lowest in r²SCAN. HSE06's and rev-vdW-DF2's formation energies haven't been checked against measurements.", "r²SCAN": {"program": "VASP, shifted towards our DFT code", "charge": 0, "energy_eV": 1.07}, "HSE06": {"program": "our DFT code", "charge": 0, "energy_eV": 1.0, "by_charge_with_fermi_level_at_valence_band_top_eV": {"+1": 0.99, "0": 1.0}}, "rev-vdW-DF2": {"program": "VASP, shifted towards our DFT code", "charge": 0, "energy_eV": 1.12}, "agreement": {"on_the_sign": "they agree", "spread_eV": 0.12, "spread_as_percent_of_the_mean_size": 11}}, "explaining_quantities": {"about": "These are for the first supercell, and the charges that came out stable, except those whose energy is only an estimate. Each functional relaxes from the last one's structure, and stops once it's predicted to gain under 8 meV more (16 in r²SCAN, after its first step), so distances may be a few hundredths of an Å off its own minimum, or still the last one's. One k-point can split bonds that should be equal, by as much as 6% for a soft centre in a narrow gap, and so a splitting of that size doesn't show a real distortion. A guest's move off its site may be false too. Orbitals are Kohn–Sham ones at the supercell's one k-point, which misses the band edges, and count from that functional's own valence-band top with no correction for the cell's charge, so they aren't transition levels. The nearest atoms needn't all be bonded.", "host_band_edges_on_r²SCAN's_structure_with_the_mean_potentials_aligned": {"r²SCAN": {"valence_band_top_eV": 0.0, "conduction_band_bottom_eV": 1.92}, "HSE06": {"valence_band_top_eV": -0.27, "conduction_band_bottom_eV": 2.0}}, "host_static_permittivity_in_r²SCAN_principal_values": [10.9, 10.9, 11.0], "r²SCAN": {"moments_and_shares": "within VASP's atomic spheres", "nearest_atoms_of_the_replaced_atom_Å": {"Al": [2.39, 2.39], "In": [2.54, 2.54]}, "by_charge": {"+1": {"no_atom_moved_in_this_functional": true, "nearest_atoms_Å": {"Al": [2.63, 2.63], "In": [2.78, 2.79]}, "guest_off_its_site_Å": 0.05, "largest_move_of_a_host_atom_Å": 0.27, "the_cell's_moment_μB": 1, "moment_on_the_guest_μB": 0.17, "highest_filled_orbital": {"eV": -0.37, "percent_on_the_guest": 16}, "lowest_empty_orbital": {"eV": 0.05, "percent_on_the_guest": 26}}, "0": {"no_atom_moved_in_this_functional": true, "nearest_atoms_Å": {"Al": [2.61, 2.61], "In": [2.71, 2.71]}, "guest_off_its_site_Å": 0.01, "largest_move_of_a_host_atom_Å": 0.22, "the_cell's_moment_μB": 0, "highest_filled_orbital": {"eV": -0.09, "percent_on_the_guest": 23}, "lowest_empty_orbital": {"eV": 2.14, "percent_on_the_guest": 1}}}}, "HSE06": {"moments_and_shares": "Hirshfeld's and Voronoi's, in our DFT code", "nearest_atoms_of_the_replaced_atom_Å": {"Al": [2.39, 2.39], "In": [2.54, 2.54]}, "by_charge": {"+1": {"nearest_atoms_Å": {"Al": [2.62, 2.62], "In": [2.82, 2.83]}, "guest_off_its_site_Å": 0.07, "largest_move_of_a_host_atom_Å": 0.27, "the_cell's_moment_μB": 1, "moment_on_the_guest_μB": 0.32, "highest_filled_orbital": {"eV": -0.35, "percent_on_the_guest": 20}, "lowest_empty_orbital": {"eV": 0.44, "percent_on_the_guest": 28}}, "0": {"nearest_atoms_Å": {"Al": [2.6, 2.6], "In": [2.72, 2.72]}, "guest_off_its_site_Å": 0.0, "largest_move_of_a_host_atom_Å": 0.21, "the_cell's_moment_μB": 0, "highest_filled_orbital": {"eV": -0.1, "percent_on_the_guest": 23}, "lowest_empty_orbital": {"eV": 2.52, "percent_on_the_guest": 1}}}}, "DD-RSH-CAM": {"moments_and_shares": "Hirshfeld's and Voronoi's, in our DFT code", "nearest_atoms_of_the_replaced_atom_Å": {"Al": [2.39, 2.39], "In": [2.54, 2.54]}, "by_charge": {"+1": {"nearest_atoms_Å": {"Al": [2.62, 2.62], "In": [2.83, 2.84]}, "guest_off_its_site_Å": 0.07, "largest_move_of_a_host_atom_Å": 0.28, "the_cell's_moment_μB": 1, "moment_on_the_guest_μB": 0.32, "highest_filled_orbital": {"eV": -0.34, "percent_on_the_guest": 21}, "lowest_empty_orbital": {"eV": 0.63, "percent_on_the_guest": 28}}, "0": {"nearest_atoms_Å": {"Al": [2.6, 2.6], "In": [2.73, 2.73]}, "guest_off_its_site_Å": 0.0, "largest_move_of_a_host_atom_Å": 0.21, "the_cell's_moment_μB": 0, "highest_filled_orbital": {"eV": -0.07, "percent_on_the_guest": 24}, "lowest_empty_orbital": {"eV": 2.64, "percent_on_the_guest": 1}}}}}, "structure": {"host": {"relaxed_in": "r²SCAN", "relaxed_by": "our DFT code", "cell": {"a": 4.016, "c": 5.694}, "sites": [["In", "1a", 0, 0, 0], ["Al", "1c", 0.5, 0.5, 0.5], ["P", "2g", 0, 0.5, 0.2724]], "starting_structure": "a calculated one, made by putting other elements into a structure from the Materials Project or the Crystallography Open Database and relaxing it with the learned potential PET-OMat"}, "defect_in_r²SCAN": {"supercell_vectors_Å": [[-4.016, -8.033, -5.694], [4.016, -8.033, 5.694], [-8.033, 4.016, 5.694]], "the_16_nearest_atoms_from_the_guest_by_charge_Å": {"+1": [["Al", 2.23, 0.01, 1.39], ["Al", -2.24, 0.01, 1.37], ["In", -0.02, -2.11, -1.81], ["In", -0.01, 2.13, -1.81], ["P", -2.03, -2.02, 2.58], ["P", 2.04, -2.03, 2.59], ["P", 2.04, 2.04, 2.59], ["P", -2.05, 2.04, 2.59], ["P", 0.01, -3.96, -0.04], ["P", -0.02, 3.96, -0.03], ["P", -4.09, -0.01, -0.09], ["P", 4.1, 0.02, -0.03], ["P", 2.06, -2.02, -3.2], ["P", 2.06, 2.02, -3.2], ["P", -2.08, 2.02, -3.21], ["P", -2.08, -2.03, -3.21]], "0": [["Al", 2.19, 0.0, 1.42], ["Al", -2.2, 0.0, 1.41], ["In", -0.01, -2.13, -1.67], ["In", 0.0, 2.13, -1.68], ["P", -2.04, -2.03, 2.64], ["P", -2.05, 2.03, 2.64], ["P", 2.05, 2.03, 2.64], ["P", 2.05, -2.03, 2.64], ["P", -0.02, 4.02, 0.01], ["P", 0.0, -4.02, 0.01], ["P", -4.09, -0.01, -0.02], ["P", 4.09, 0.02, 0.02], ["P", 2.04, -2.03, -3.14], ["P", -2.05, 2.03, -3.14], ["P", 2.05, 2.03, -3.14], ["P", -2.05, -2.04, -3.14]]}}}, "notes": {"on all the methods": ["Charges from +2 to −2 were calculated, in a supercell of 48 atoms whose images lie 10.6 Å apart. There, at one mean-value k-point, away from Γ, VASP relaxed 26 defect structures with PBEsol, and then, with r²SCAN, the best at each charge that the defect held. A relaxation stops, often at its first step in the second functional, once it is predicted to gain under 4 meV more in the first or 8 meV in the second (16 after its first step), and that gain is counted. One that runs out of steps may have up to 50 meV left. The size correction (after Kumagai and Oba) uses a static permittivity of 10.9 to 11.0 by axis. Of the structures in PBEsol, 8 began from random distortions, at charges of +1 and 0. Where PBEsol left other forms near the best there, the lowest few were relaxed in r²SCAN too. That stage found no clearly lower state that is counted.", "With r²SCAN, VASP also ran the states that are stable or nearly so in a larger supercell, of 96 atoms whose images lie 13.9 Å apart, but at a charge of +1, a carrier that was held in the first cell didn't stay localised there by our test, which can be too strict. So they all keep the first cell's energies, of which that state's is less sure than usual.", "An electron that might trap itself beside it wasn't sought.", "Only the nearest neighbours are listed, so longer bonds may be left out.", "Every value leaves out spin–orbit coupling, which in r²SCAN narrows the host's gap by 0.05 eV (3%).", "The host was relaxed with its symmetry kept. On a coarser k-mesh that both codes took, VASP's gap with the supercell's PAW files differs from our DFT code's in HSE06 by +0.003 eV (+0.1%), and in DD-RSH-CAM by +0.011 eV (+0.5%).", "DD-RSH-CAM's share of exact exchange comes from the electronic permittivity in r²SCAN, and wasn't made self-consistent. Fitted to the screening in the random-phase approximation on r²SCAN's bands, its inverse range is 1.22 Å⁻¹.", "The search can still miss a lower structure. In 91 settled defects of a random sample, twelve further random starting structures at each charge that they held lowered the least energy at some Fermi level by over 0.1 eV in 11, in r²SCAN's first supercell. The median of those falls was 0.4 eV (17% of the gap), and the largest 1.9 eV. Counting unstable charges too, 27 of 424 states fell by over 0.1 eV. This record's values include no such further random structures.", "To scale any error here, 0.1 eV is 4.4% of this crystal's gap in HSE06. The tests and other runs of ours that the methods' notes cite mostly used earlier builds of the programs."], "on r²SCAN": ["Aligned by the mean electrostatic potential, HSE06's valence-band top lies 0.27 eV below r²SCAN's, and its conduction-band bottom 0.08 eV above r²SCAN's, whose gap is 1.92 eV with the supercell's settings. Unless it is said below, a deep level stays put while those edges move, so its depth changes by that edge's shift.", "At a charge of 0, it has 2 Al at 2.61 Å and 2 In at 2.71 Å, where P had 2 Al at 2.39 Å and 2 In at 2.54 Å. At a charge of +1, with one unpaired electron and 59% of the atoms' spin on one Sb and two P, it has 2 Al at 2.63 Å and 2 In at 2.79 Å, where P had 2 Al at 2.39 Å and 2 In at 2.54 Å.", "These energies put the crystal 14 meV per atom above its competing phases of other formulas, which is within the functional's error, so it is taken as level with them, which narrows the chemical potentials' range or fixes them.", "These numbers aren't settled, and are only for information. With the Fermi level at the valence-band top, the formation energy came out at 1.64 eV at a charge of +2.", "The level (+1/0) lies inside r²SCAN's own valence band, and would leave the gap if it moved with that edge to HSE06's.", "The chemical potentials rest on energies at 0 K in r²SCAN, by our DFT code, of the elements, the host and any competing phases, each relaxed within its symmetry and searched for lower magnetic states in small cells. Those phases were picked from lists of known and predicted crystals by earlier calculations and learned potentials' estimates, so one may have been missed. Unmeasured cells that seem to be only the host with a little of the guest weren't counted.", "The formation energy depends only on the difference between the two chemical potentials, and other pairs may give the same."], "on HSE06": ["Our DFT code then relaxed the perfect cell and three of the defect's structures in HSE06, on the same lattice. The perfect cell's atoms hardly moved. The valence-band top and the gap of 2.27 eV are HSE06's by our DFT code for the crystal's own cell, whose atoms were relaxed likewise, but on a k-mesh and with its symmetry kept. That hardly changed the gap.", "At each structure's end our DFT code searched for a lower electronic state, with the net spin free. The atoms were held in that search, so it can miss a state that is lower only once they have moved. For the states that count it found none more than 0.03 eV lower.", "As the Fermi level rises through the gap, the defect's charge goes from +1 to 0. (+1/0) lies 0.01 eV above the valence-band top and 2.26 eV below the conduction-band bottom. No negative state was found to be stable in the gap.", "Counting from the valence-band top, the study from r²SCAN's energies, in the same gap, has (+1/0) at 0.12 eV.", "At a charge of 0, it has 2 Al at 2.60 Å and 2 In at 2.72 Å, where P had 2 Al at 2.39 Å and 2 In at 2.54 Å. At a charge of +1, with one unpaired electron and 58% of the atoms' spin on one Sb and two P, it has 2 Al at 2.62 Å and 2 In at 2.83 Å, where P had 2 Al at 2.39 Å and 2 In at 2.54 Å.", "The defect's own relaxation in HSE06 gained 0.02 eV at +2, 0.01 eV at +1 and 0.00 eV at 0.", "The level (+1/0) lies so near the valence-band top that the charge +1 may not be stable."], "on DD-RSH-CAM": ["Our DFT code then relaxed the perfect cell and three of the defect's structures in DD-RSH-CAM, on the same lattice. The perfect cell's atoms moved by up to 0.01 Å, which gained 0.00 eV, and the defect's structures were given the same moves beforehand. The valence-band top and the gap of 2.38 eV are DD-RSH-CAM's by our DFT code for the crystal's own cell, whose atoms were relaxed likewise, but on a k-mesh and with its symmetry kept. That hardly changed the gap. DD-RSH-CAM's share of exact exchange falls from 100% at short range to 12% at long range, which is the inverse of the crystal's electronic permittivity, and is half way between at 0.4 Å.", "At each structure's end our DFT code searched for a lower electronic state, with the net spin free. The atoms were held in that search, so it can miss a state that is lower only once they have moved. For the states that count it found none more than 0.03 eV lower.", "As the Fermi level rises through the gap, the defect's charge goes from +1 to 0. (+1/0) lies 0.12 eV above the valence-band top and 2.26 eV below the conduction-band bottom. No negative state was found to be stable in the gap.", "Counting from the valence-band top, the study from r²SCAN's energies, in HSE06's gap of 2.3 eV, has (+1/0) at 0.12 eV. That puts (+1/0) 2.15 eV below HSE06's conduction-band bottom.", "At a charge of 0, it has 2 Al at 2.60 Å and 2 In at 2.73 Å, where P had 2 Al at 2.39 Å and 2 In at 2.54 Å. At a charge of +1, with one unpaired electron and 59% of the atoms' spin on one Sb and two P, it has 2 Al at 2.62 Å and 2 In at 2.83 Å, where P had 2 Al at 2.39 Å and 2 In at 2.54 Å.", "The defect's own relaxation in DD-RSH-CAM gained 0.02 eV at +2, 0.01 eV at +1 and 0.00 eV at 0."]}, "run_times": ["HSE06 single point, with a search for lower states, in our DFT code (48 atoms): 66 s on 8 vCPUs (AMD EPYC).", "HSE06 relaxation, with a search for lower states, in our DFT code, 4 runs (48 atoms): 31 to 386 s each on 8 vCPUs (AMD EPYC, Intel Xeon).", "HSE06 band edges of the host in our DFT code (4 atoms): 3 s on 16 vCPUs (AMD EPYC).", "HSE06 relaxation of the host's own cell in our DFT code (4 atoms): 10 s on 8 vCPUs (Intel Xeon).", "HSE06 band edges of the host in our DFT code (4 atoms): 5 s on 8 vCPUs (AMD EPYC).", "DD-RSH-CAM single point, with a search for lower states, in our DFT code (48 atoms): 85 s on 8 vCPUs (AMD EPYC).", "DD-RSH-CAM relaxation, with a search for lower states, in our DFT code, 4 runs (48 atoms): 56 to 416 s each on 8 vCPUs (AMD EPYC, Intel Xeon).", "DD-RSH-CAM band edges of the host in our DFT code (4 atoms): 5 s on 16 vCPUs (AMD EPYC).", "DD-RSH-CAM relaxation of the host's own cell in our DFT code (4 atoms): 28 s on 8 vCPUs (Intel Xeon).", "DD-RSH-CAM band edges of the host in our DFT code (4 atoms): 12 s on 8 vCPUs (Intel Xeon).", "HSE06 single point of a reference in our DFT code, 2 runs (2 to 4 atoms): 9 to 18 s each on 8 vCPUs (AMD EPYC).", "r²SCAN single point, with a search for lower states, in our DFT code, 3 runs (48 atoms): 27 to 99 s each on 8 vCPUs (AMD EPYC, Intel Xeon).", "r²SCAN single point of a reference in our DFT code, 2 runs (2 to 4 atoms): 3 to 6 s each on 8 vCPUs (AMD EPYC, Intel Xeon)."]}